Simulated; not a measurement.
{"formula": "Sc2Cu3", "space_group": "Cmce", "property": "optical response and colour of a metal", "method": {"name": "r²SCAN", "program": "dft", "known_error": "In our tests on 21 metals, its reflectance near 633 nm missed the measured one by 4 percentage points in the median, but by 19 to 28 in copper, TiN and AuAl₂, and in an earlier test by 38 in VN."}, "notes": ["The spectrum is that of independent particles, without local fields or spin–orbit coupling. The free electrons' damping isn't calculated, but taken as 0.1 eV. The transitions between bands are smeared by 0.1 eV, and their lifetimes, which would smooth peaks and dips, are left out.", "A reflectance is a flat surface's at normal incidence, and the colour is that of its mirror reflection in daylight. They and ε are means over polarisations. The film is free-standing and has that mean ε, and the sunlight is AM1.5G. The sphere is far smaller than the wavelength, and a value for a range is a mean over photon energy.", "r²SCAN puts the filled d bands of Cu too high, so any transitions from them begin too low, in a true metal by some tenths of an eV.", "The lowest plasmon is taken as the first energy at which ε₁ rises through zero with an ε₂ under 2, or under 5 if that zero is sharp. The strongest peak of energy loss can lie far higher. Over 8 eV ε₁ often grazes zero, so the plasmon can be many eV wide, and another zero could have counted. Its energy hasn't been tested against measurement."], "values": {"unscreened_plasma_energy_of_free_electrons_eV": 3.32, "least_unscreened_plasma_energy_over_polarisations_eV": 2.87, "polarisation_of_plasmon_and_onset": "along c", "lowest_plasmon_eV": 12.97, "interband_onset_eV": null, "reflectance_percent": {"450 nm": 43, "550 nm": 53, "633 nm": 63, "650 nm": 64}, "permittivity_at_633_nm": {"ε1": -9.0, "ε2": 13}, "interband_ε2": {"0.5 eV": 103, "0.75 eV": 65, "1 eV": 46, "1.25 eV": 30, "1.5 eV": 22, "2 eV": 12, "3 eV": 10, "5 eV": 7.0}, "plasmonic_quality_−ε1/ε2_at_633_nm": 0.7, "colour_CIELAB": {"L*": 78, "a*": 5, "b*": 12, "C*": 13}, "sunlight_absorbed_by_an_opaque_piece_percent": 37, "daylight_through_a_10_nm_film_percent": 39, "width_of_hyperbolic_range_eV": 0.0, "absorption_of_a_small_sphere_in_water_um2_per_um3": {"400 to 700 nm": 23, "700 to 1350 nm": 4.9}, "mean_interband_ε2_from_800_to_2500_nm": 49}, "structure": {"cell": {"a": 4.979, "b": 8.741, "c": 7.487}, "sites": [["Sc", "8f", 0, 0.1584, 0.4034], ["Cu", "4a", 0, 0, 0], ["Cu", "8e", 0.25, 0.3998, 0.25]], "relaxed_in": "r²SCAN", "starting_structure": "a calculated one from the Alexandria database"}, "ground_state": {"method": "r²SCAN", "program": "dft", "energy_above_hull_meV_per_atom": 63, "magnetic_order": "none"}, "notes_on_the_results": {"notes": ["The free electrons' plasma energy is 3.32 eV (2.9 along a, 3.1 along b and 3.9 along c). The plasmon is given for light polarised along c, where the crystal conducts best. That polarisation's ε₁ first rises through zero at 2.35 eV, but with an ε₂ of 7.7 that is too damped to count as a plasmon. The lowest zero that is sharp, or has little loss, is the plasmon at 12.97 eV.", "Up to 8 eV, the mean ε₂ of the transitions between bands has a local peak of 10 at 3.0 eV. For light polarised along c, the ε₂ of the transitions between bands is already over 1 at 0.3 eV, the lowest energy that is looked at, so no onset is given. A clear window, in which it stays under 1 just above the plasmon, is looked for only where the plasmon lies under 5 eV.", "At 633 nm, by axis, ε is −14 + 17i along a, −6.7 + 13i along b and −6.5 + 8.4i along c. Depending on the polarisation, it reflects 70% along a, 59% along b and 60% along c, a contrast of 11 points.", "The absorption of a small sphere of it in water has no strong, clear peak between 0.5 and 5 eV, but rises to 73 μm² per μm³ by 5 eV. The sphere's plasmon needs ε₁ near −3.5 and a small ε₂.", "From 2.35 eV to 3.27 eV, ε₁ is negative for one polarisation and positive for another, and that is the widest of several such stretches. But to count as hyperbolic it has to be larger in size than ε₂ in both, and no such range is 0.05 eV wide. Within that stretch it comes nearest at 2.60 eV, where ε is −4.3 + 8.9i along a, 0.22 + 8.2i along b and 2.4 + 9.3i along c."]}, "run_times": {"this_property": ["r²SCAN single point with independent-particle optics (10 atoms, 400 k-points, 200-point k-mesh for the optics, 149 bands, k·p interpolation between the k-points): 2.4 min on 4 vCPUs (Intel Xeon)."]}}